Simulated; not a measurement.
{"series": "The size of vanadium on a site of Co in metals", "what_changes": "the host", "about": "These values are gathered from the members' own records, and the series may have further members that aren't given here. A pair of members is compared in the methods that have both. The methods disagree on it if two put it in opposite orders, each by more than any stated margin, and it's otherwise too close to tell if one is within that margin. Signs are counted likewise. A percentage is null where the mean size is within the margin. Agreement between methods doesn't show that they're right.", "quantities": [{"quantity": "the relaxation volume, in Å³", "methods_and_checks": ["Plane-wave PAW DFT, from supercells' stresses, with each method on its own lattice. On about 4×4×4 k-points the main method (PBEsol, or RPBE in Fe, Co and Ni) missed 63 measured volumes of solutes and vacancies in elemental metals by just over 25% of their mean size on average, with every clear sign right, which narrowly fails a mark that was set beforehand. It was worst in iron and for both vacancies that were checked, whose contractions came out about twice the measured ones. No compound was checked. The series' departures from straight lines depend on the k-mesh, and are unsure."], "members": [{"member": "B20 CoSi", "PBEsol": 6.2, "r²SCAN": 7.6, "RPBE": 6.8}, {"member": "fluorite-type CoSi2", "PBEsol": 6.9, "r²SCAN": 7.3, "RPBE": 7.5}], "agreement": {"margin": 0.7, "all methods": {"on_each_member's_sign": {"agree": 2, "disagree": 0}, "on_each_pair's_order": {"agree": 0, "disagree": 0, "too_close_to_tell": 1}}, "r²SCAN against PBEsol": {"on_each_member's_sign": {"agree": 2, "disagree": 0}, "on_each_pair's_order": {"agree": 0, "disagree": 0, "too_close_to_tell": 1}, "mean_difference": 0.9, "mean_absolute_difference_as_percent_of_the_mean_size": 13.7, "mean_absolute_difference_in_changes_between_members_as_percent_of_their_mean_size": 142.9}, "RPBE against PBEsol": {"on_each_member's_sign": {"agree": 2, "disagree": 0}, "on_each_pair's_order": {"agree": 0, "disagree": 0, "too_close_to_tell": 1}, "mean_difference": 0.6, "mean_absolute_difference_as_percent_of_the_mean_size": 9.2, "mean_absolute_difference_in_changes_between_members_as_percent_of_their_mean_size": 0.0}}}]}